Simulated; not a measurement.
{"title": "First ligand exchange, on amorphous InGaZnO₄ with 6.9 OH per nm²: SnCl₄ binds at O–H and loses Cl as HCl", "sort": "first ligand exchange", "process": "Steps of this sort occur in a precursor's half-cycle of atomic layer deposition. These molecules and this surface are one of many combinations that were calculated for comparison, and need not be a working process.", "equation": "O–H* + SnCl₄ → O–SnCl₃* + HCl", "notation": "A star marks what is bound to the surface.", "surface": "amorphous InGaZnO₄ with 6.9 OH per nm²", "molecules": ["SnCl₄, tin tetrachloride", "HCl, hydrogen chloride"], "series": [{"series": "on several surfaces: SnCl₄ binds at X–H and loses Cl as HCl", "what_changes": "the surface", "here": "amorphous InGaZnO₄ with 6.9 OH per nm²"}, {"series": "on amorphous InGaZnO₄ with 6.9 OH per nm²: MCl₄ binds at O–H and loses Cl as HCl", "what_changes": "the central atom M", "here": "Sn"}, {"series": "on amorphous InGaZnO₄ with 6.9 OH per nm²: SnL₄ binds at O–H and loses L as HL", "what_changes": "the ligand L", "here": "Cl"}], "method": {"slab": "The slab was cut from a glass that the learned potential PET-MAD-S 1.6 quenched from the melt, and that r²SCAN+rVV10 relaxed to zero stress. Its lower part is held, and carries three split water molecules. That potential placed the water, and annealed the slab, and r²SCAN+rVV10 then chose among several forms. This is one patch of 1.2 nm² of one glass, whose sites differ from each other and from other patches'. For this record DFT relaxed all but the 49 held atoms of the slab's 105 (Ga₁₂In₁₂Zn₁₂H₁₄O₅₅), in a periodic cell of 10.83 by 10.76 Å at 88° (1.16 nm²) that is 27.5 Å high. Any DFT that went into making the slab beforehand, as for its lattice constants, was done in our DFT code, another plane-wave PAW code.", "dft": "Plane-wave PAW DFT in VASP 6.6.1, with a cutoff of 500 eV, the Γ point alone, Gaussian smearing of 0.01 eV and a dipole correction. Each gas is one molecule in a box, at the same cutoff. The PAW datasets are VASP's Cl_h, Ga_d, H_GW, In_d, O_GW_new, Sn_d and Zn_GW, whose projectors are applied in real space on slabs. Structures were converged on r²SCAN+rVV10's own forces, to 0.03 eV/Å unless a doubt says otherwise, by our optimiser, in which a learned potential only chooses the next point. Each energy is then a single point from a fresh start, with its total moment held at a whole number. Where a closed shell on a slab had orbitals that polarise easily, or a narrow gap, a start with opposed moments was tried too, and a triplet if that won, if the gap was narrow or, in r²SCAN+rVV10, if one atom had filled and empty levels close together. A molecule with a small gap was tried at other total moments. Other methods began from r²SCAN+rVV10's moments, and on a slab kept an open shell's total. The lowest state is given, and that search can miss a lower one. The values in HSE06-D3(BJ), rev-vdW-DF2 and RPBE are such single points on r²SCAN+rVV10's structures, and not those methods' own minima or saddles. RPBE has no dispersion term, so can put a state that dispersion binds, as it does a large adsorbed molecule, far too high. Short launches in RPBE start each run, seed its spins, and print the charges of r²SCAN+rVV10's orbitals, which they then hold still. Their energies and forces, of which VASP can warn, aren't used.", "search": "Paths were searched with the potential PET-MAD (PET-MAD-S 1.6, learned from r²SCAN without spin), with D3(BJ) added. From 32 choices of reacting atoms it relaxed 224 poses with the bonds half made, tried to climb from 33 of them to saddles, and drove the bonds from 20 other starts, and found 20 paths, repeats included. The choices were of these sorts: at an OH bonded to one Ga, with that group's own hydrogen; at an OH bonded to two Zn, with that group's own hydrogen; at an OH bonded to one Ga and one In, with that group's own hydrogen; at an OH bonded to one Ga, with the proton of a neighbour, an OH bonded to one Ga; at an OH bonded to two Zn, with the proton of a neighbour, an OH bonded to one In and one Zn; at an OH bonded to one Ga, with the proton of a neighbour, an OH bonded to two Zn; at an OH bonded to one Ga and one In, with the proton of a neighbour, an OH bonded to one Ga and one In; at an OH bonded to one Ga and one In, with that group's own hydrogen, from a start that also touches an OH bonded to two Zn; and 3 more. A second learned potential made 183 further searches for saddles and relaxed 200 poses of the adsorbed gas. The path that is given began as the second potential's proposal. 3 of the lowest paths were then tried in DFT. The record gives one that runs downhill from the gas if there is one, and otherwise the lowest, preferring those without side reactions. A lower path, or another reaction altogether, may exist. Any barrier between the gas and the path's start wasn't searched for in DFT.", "zero_point_terms": "They are harmonic, from the vibrations of 12 atoms at and around the reacting bonds, with all the others held. Each is for r²SCAN+rVV10's own states, and needn't suit a method whose value is between others. DFT's are from central differences of 0.03 Å, which soften the turning of an X–H, so that a free H₂'s or HF's reads up to about 200i cm⁻¹. "}, "known_errors": ["This sort of step missed our check against measurements. Against 4 measured apparent activation energies, of silanes with silica's OH and of water with Al–CH₃, with zero-point terms added, r²SCAN+rVV10 was off by 0.27 eV on average (31% of their mean size), and too low in 2. On the same structures the error was 0.26 eV (30%) in HSE06-D3(BJ), 0.28 eV (33%) in rev-vdW-DF2, 0.48 eV (56%) in RPBE. Of 5 differences over 0.3 eV between those cases, r²SCAN+rVV10 had the right sign in 3, and was off by 0.45 eV (55%) on average. One reference was measured in supercritical CO₂, and one is our slope through two measured rates. No barrier of a metal precursor, or on a nitride, was checked. As a rough test of energies, one molecule's ligand exchanges in r²SCAN+rVV10 released this share of a whole cycle's measured heat, which includes the film's condensation: 72% for Al₂O₃. These checks, and any counts of repeated searches, are from calculations in our DFT code, another code. On our DFT code's structures for 81 cases, VASP's barriers and energies differed from that code's by a mean 0.016 eV in r²SCAN+rVV10 (1.4% of their mean size), by 0.009 eV or less in HSE06-D3(BJ) and RPBE (under 1%), and by 0.031 eV in rev-vdW-DF2 (3%). In the 38 quickest of 64 cases that were repeated whole, r²SCAN+rVV10's values differed by a median 0.013 eV (1%). But three of those searches ended with another path or site, and had values up to fourfold, or 1.5 eV, apart.", "In 97 random steps of this kind, searched with one potential, a second search with twice the tries found a path more than 0.1 eV lower, or one with no barrier, in 16, where barriers averaged 0.9 eV. Three slower ones hadn't ended, and neither search can find a mechanism that wasn't among its routes.", "In our DFT code, a finer k-mesh moved barriers and reaction energies by under 0.01 eV on average (under 1%), and by 0.17 eV at most.", "Energies are electronic ones, extrapolated to no smearing, with no zero-point, thermal or entropy terms and no spin–orbit coupling. They hold for this slab and coverage, and the slab's size wasn't varied for this case."], "doubts": ["Some of these results are doubtful; see the notes after them."], "reacting_bonds": {"site_and_mechanism": "at an OH bonded to one Ga and one In, with that group's own hydrogen, from a start that also touches an O atom bonded to two Ga and one Zn", "bonds_to_form": ["H96–Cl107", "Sn106–O82"], "bonds_to_break": ["O82–H96"], "pairs_that_the_search_drew_together": ["Sn106–O69"], "bonds_free_to_break_or_stay": ["Sn106–Cl107"]}, "outcome": "No saddle was found. The atoms were dragged into the product's bonding, and fell out of it when they were let go. So as far as it was followed, the step needs only the rise to the products apart. The rest of the way to the gas wasn't calculated.", "values": [{"quantity": "rise with no saddle", "definition": "The energy of the products apart less that of the adsorbed complex. r²SCAN+rVV10 found no saddle on the way. The other methods didn't test for one.", "eV": {"r²SCAN+rVV10": 1.39, "HSE06-D3(BJ)": 1.33, "rev-vdW-DF2": 1.19, "RPBE": 0.62}, "agreement": "The slab's 3 methods with dispersion span 0.20 eV, or 14% of r²SCAN+rVV10's value.", "zero_point_term_to_add_eV": {"r²SCAN+rVV10": -0.15}}, {"quantity": "adsorption energy", "definition": "The energy of the adsorbed complex less that of the reactants apart. It's negative where the gas binds, before it reacts. Only places near the reacting sites were searched.", "eV": {"r²SCAN+rVV10": -2.13, "HSE06-D3(BJ)": -2.07, "rev-vdW-DF2": -1.69, "RPBE": -0.15}, "agreement": "The slab's 3 methods with dispersion agree on the sign, and span 0.44 eV, or 21% of r²SCAN+rVV10's value. RPBE, without dispersion, has the same sign as r²SCAN+rVV10.", "zero_point_term_to_add_eV": {"r²SCAN+rVV10": 0.02}}, {"quantity": "reaction energy", "definition": "The energy of the products apart less that of the reactants apart. It's negative where the step releases energy. The surface after was relaxed from this path's end, and may not be in its lowest form.", "eV": {"r²SCAN+rVV10": -0.74, "HSE06-D3(BJ)": -0.74, "rev-vdW-DF2": -0.5, "RPBE": 0.47}, "agreement": "The slab's 3 methods with dispersion agree on the sign, and span 0.24 eV, or 32% of r²SCAN+rVV10's value. RPBE, without dispersion, has the opposite sign to r²SCAN+rVV10.", "zero_point_term_to_add_eV": {"r²SCAN+rVV10": -0.12}}], "notes": ["A separate search over sites and conformers found no product of this equation alone that lies more than 0.05 eV below this path's.", "HSE06-D3(BJ)'s exact exchange is on VASP's coarser grid (PRECFOCK = Fast). "], "states": {"about": "All of these are r²SCAN+rVV10's, unless a key names another method. An atom's number is its place in the cell, and a bonded neighbour is any atom within about 1.3 times the sum of the covalent radii, which at a saddle can be a mere contact. Energies count from the surface before the step, with any arriving gas far away. Stiff vibrations are the harmonic ones above 1300 cm⁻¹, of the atoms around the reacting bonds alone. A slab's gap and edges are those of the whole thin slab at its k-points, surface states and underside included, so they aren't the material's own. Where a molecule has no bound empty level, its LUMO is a state of its box. The dipole is the whole cell's, and is positive where its positive end is on top. Bader's charges are from VASP's smooth valence density, in basins that critic2 found, and in tests lay up to 0.23 e from those of our DFT code (about 6% of Si's, and 10% of H's). ", "in_order": [{"state": "the surface before the step", "is": "a minimum", "lengths_Å": {"O82–H96": 0.96}, "stiff_vibrations_per_cm": [3811], "bonded_neighbours_Å": {"O69": "Zn73 1.88, Ga81 1.91, Ga84 1.94", "O82": "H96 0.96, Ga84 1.95, In63 2.11", "H96": "O82 0.96"}, "bader_charges_e": {"O69": -1.25, "O82": -1.3, "H96": 0.66}, "gap_eV": {"r²SCAN+rVV10": 1.87, "HSE06-D3(BJ)": 3.01}, "band_edges_from_the_vacuum_eV": {"r²SCAN+rVV10": {"highest_filled": -5.86, "lowest_empty": -3.99}, "HSE06-D3(BJ)": {"highest_filled": -6.69, "lowest_empty": -3.68}}, "dipole_e_Å": -0.34}, {"state": "the arriving gas", "is": "a molecule of SnCl₄", "lengths_Å": {"Sn106–Cl107": 2.3}, "bonded_neighbours_Å": {"Sn106": "Cl110 2.30, Cl109 2.30, Cl107 2.30, Cl108 2.30", "Cl107": "Sn106 2.30"}, "bader_charges_e": {"Sn106": 2.03, "Cl107": -0.51}, "homo_lumo_gap_eV": {"r²SCAN+rVV10": 4.76, "HSE06-D3(BJ)": 5.73}}, {"state": "the adsorbed complex", "is": "a minimum off the path, the lowest that was found with the gas whole, which may lie at another site", "energy_eV": -2.13, "lengths_Å": {"Sn106–Cl107": 2.39, "Sn106–O66": 2.17, "Sn106–O97": 2.2}, "stiff_vibrations_per_cm": [3827], "bonded_neighbours_Å": {"O66": "H102 0.97, Ga81 1.86, Sn106 2.17", "O97": "H98 0.97, Ga83 1.89, Sn106 2.20", "Sn106": "O66 2.17, O97 2.20, Cl110 2.38, Cl107 2.39, Cl108 2.40, Cl109 2.42", "Cl107": "Sn106 2.39"}, "bader_charges_e": {"O66": -1.27, "O97": -1.32, "Sn106": 2.24, "Cl107": -0.6, "sum over the atoms from the gas": -0.17}, "gap_eV": {"r²SCAN+rVV10": 1.88, "HSE06-D3(BJ)": 3.03}, "dipole_e_Å": -0.73, "other_bonds_since_the_reactants": "O66–Sn106 and O97–Sn106 formed"}, {"state": "the path's start", "is": "a minimum", "energy_eV": -1.87, "lengths_Å": {"H96–Cl107": 2.28, "Sn106–O82": 2.23, "O82–H96": 0.99, "Sn106–O69": 1.97, "Sn106–Cl107": 4.54}, "other_bonds_since_the_reactants": "O42–Ga81 and Ga70–Cl107 formed, and O42–Zn48, O69–Ga81 and O82–Ga84 parted"}, {"state": "the path's end", "is": "no minimum, but the point to which the atoms were dragged", "energy_eV": -0.81, "lengths_Å": {"H96–Cl107": 1.28, "Sn106–O82": 2.08, "O82–H96": 5.37, "Sn106–O69": 1.99, "Sn106–Cl107": 6.33}, "other_bonds_since_the_reactants": "O42–Ga81 formed, and O42–Zn48 and O69–Ga81 parted"}, {"state": "the surface after the step", "is": "a minimum", "lengths_Å": {"Sn106–O82": 2.08, "Sn106–O69": 1.99}, "bonded_neighbours_Å": {"O69": "Zn73 1.87, Ga84 1.94, Sn106 1.99", "O82": "Ga84 1.93, Sn106 2.08, In63 2.08", "Sn106": "O69 1.99, O82 2.08, Cl108 2.31, Cl109 2.40, Cl110 2.42"}, "bader_charges_e": {"O69": -1.25, "O82": -1.28, "Sn106": 2.24}, "gap_eV": {"r²SCAN+rVV10": 1.75, "HSE06-D3(BJ)": 2.86}, "band_edges_from_the_vacuum_eV": {"r²SCAN+rVV10": {"highest_filled": -6.9, "lowest_empty": -5.16}, "HSE06-D3(BJ)": {"highest_filled": -7.73, "lowest_empty": -4.87}}, "dipole_e_Å": -1.12, "other_bonds_since_the_reactants": "O42–Ga81 formed, and O42–Zn48 and O69–Ga81 parted"}, {"state": "the leaving gas", "is": "a molecule of HCl", "lengths_Å": {"H96–Cl107": 1.28}, "stiff_vibrations_per_cm": [2975], "bonded_neighbours_Å": {"H96": "Cl107 1.28", "Cl107": "H96 1.28"}, "bader_charges_e": {"H96": 0.29, "Cl107": -0.29}, "homo_lumo_gap_eV": {"r²SCAN+rVV10": 7.8, "HSE06-D3(BJ)": 8.31}}]}, "structures": {"about": "Positions in Å of the reacting groups and the atoms that hold them, with the vacuum along +z. The slab is periodic in its plane, so two bonded atoms may be printed a cell apart. The minima and saddles are r²SCAN+rVV10's.", "the path's start": "In63 12.30 2.58 16.11; O69 10.81 6.65 16.88; Ga70 8.46 3.21 15.38; Zn73 10.04 8.30 16.29; O82 11.36 4.12 17.36; Ga84 10.90 5.42 15.44; H96 10.48 3.77 17.63; Sn106 11.69 6.00 18.52; Cl107 8.31 3.08 17.66; Cl108 10.69 4.95 20.31; Cl109 14.00 5.71 18.23; Cl110 11.79 8.22 19.37", "the surface after the step": "In63 12.40 2.64 16.16; O69 10.64 6.64 16.98; Ga70 8.44 3.23 15.02; Zn73 10.00 8.29 16.35; O82 11.74 4.35 17.13; Ga84 10.93 5.28 15.64; Sn106 11.92 6.01 18.38; Cl108 11.20 4.97 20.31; Cl109 14.30 5.94 18.11; Cl110 12.02 8.29 19.16"}, "notes_on_the_results": {"doubts": ["The path's start is a minimum at -1.87 eV in r²SCAN+rVV10, in which Sn106–Cl107 parted already. No saddle was located for that, and the path covers only the way on from there.", "By the path's start, O42–Zn48 parted too. The equation doesn't show that, and the energies include it."]}, "run_times": ["search for the step's paths with the learned potential PET-MAD and D3(BJ) (110 atoms): 4,198 s on 16 vCPUs (AMD EPYC).", "first guesses at the step's saddles with the learned potential PET-MAD and D3(BJ) (110 atoms): 432 s on 16 vCPUs (AMD EPYC).", "searches for saddles and their ends with a learned potential, and not DFT, 3 runs (110 atoms): 45 to 318 s each on one shared H100.", "turning groups about their bonds, with no energies: 3 s on 4 vCPUs (AMD EPYC).", "relaxations with a learned potential, and not DFT, 2 runs (108 to 110 atoms): 36 to 37 s each on one shared H100.", "checks of the proposed structures with the learned potential PET-MAD and D3(BJ), 2 runs (110 atoms): 37 to 217 s each on 8 vCPUs (AMD EPYC).", "r²SCAN+rVV10 relaxation in VASP, with the learned potential PET-MAD choosing the steps, 11 runs (105 to 110 atoms): 643 to 6,603 s each on 32 vCPUs (AMD EPYC, Intel Xeon).", "r²SCAN+rVV10 single point in VASP, after a rough start in RPBE, 13 runs (105 to 110 atoms): 535 to 1,044 s each on 32 vCPUs (AMD EPYC, Intel Xeon).", "r²SCAN+rVV10 relaxation of a molecule in VASP, with the learned potential PET-MAD choosing the steps, 2 runs (2 to 5 atoms): 71 to 235 s each on 8 vCPUs (AMD EPYC).", "r²SCAN+rVV10 single point of a molecule in VASP, after a rough start in RPBE, 2 runs (2 to 5 atoms): 121 to 124 s each on 8 vCPUs (AMD EPYC, Intel Xeon).", "r²SCAN+rVV10 search for saddles and their ends in VASP, with the learned potential PET-MAD choosing the steps (110 atoms): 68,217 s on 32 vCPUs (AMD EPYC).", "search for the lowest product with the learned potential PET-MAD and D3(BJ) (110 atoms): 538 s on 16 vCPUs (AMD EPYC).", "relaxations with the learned potential PET-MAD and D3(BJ) (108 atoms): 164 s on 16 vCPUs (AMD EPYC).", "rev-vdW-DF2 single point of a molecule in VASP, after a rough start in RPBE, 2 runs (2 to 5 atoms): 46 s each on 8 vCPUs (AMD EPYC, Intel Xeon).", "RPBE single point of a molecule in VASP, after a rough start in RPBE, 2 runs (2 to 5 atoms): 24 s each on 8 vCPUs (AMD EPYC).", "HSE06-D3(BJ) single point of a molecule in VASP, after a rough start in RPBE, 2 runs (2 to 5 atoms): 29 to 43 s each on 8 vCPUs (AMD EPYC, Intel Xeon).", "rev-vdW-DF2 single point in VASP, after a rough start in RPBE, 3 runs (105 to 110 atoms): 468 to 678 s each on 16 vCPUs (AMD EPYC, Intel Xeon).", "RPBE single point in VASP, after a rough start in RPBE, 3 runs (105 to 110 atoms): 380 to 589 s each on 16 vCPUs (AMD EPYC).", "HSE06-D3(BJ) single point in VASP, after a rough start in RPBE, 3 runs (105 to 110 atoms): 1,147 to 1,972 s each on 32 vCPUs (AMD EPYC, Intel Xeon).", "r²SCAN+rVV10 force constants by finite differences in VASP, 3 runs (105 to 110 atoms): 10,166 to 13,574 s each on 32 vCPUs (AMD EPYC).", "r²SCAN+rVV10 force constants by finite differences in VASP, 2 runs (2 to 5 atoms): 392 to 861 s each on 8 vCPUs (AMD EPYC, Intel Xeon)."]}